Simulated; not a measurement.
{"formula": "NbRhGe", "space_group": "Pnma", "property": "electric field gradients and quadrupole couplings", "method": {"name": "r²SCAN", "program": "dft", "known_error": "In our tests on 74 crystals, 83 quadrupole couplings of various elements lay typically 10% from the measured ones, and within 25% four times in five, though small ones can be far off."}, "notes": ["The gradients are for atoms at rest. Vzz is the tensor's principal value of largest size. A coupling is the size of eQVzz/h, for the isotope's tabulated quadrupole moment Q (Stone, IAEA, INDC(NDS)-0833, 2021)."], "caution": "Some of these results are doubtful; see the notes after them.", "structure": {"cell": {"a": 6.471, "b": 3.838, "c": 7.434}, "sites": [["Nb", "4c", 0.0275, 0.25, 0.1784], ["Rh", "4c", 0.1431, 0.25, 0.562], ["Ge", "4c", 0.261, 0.25, 0.8761]], "relaxed_in": "r²SCAN", "starting_structure": "a calculated one from the Materials Project"}, "values": {"sites": {"Nb": {"Vzz_1e21_V_per_m2": -4.5, "asymmetry": 0.54, "Vzz_axis": "towards a neighbouring Rh", "isotope": "93Nb", "quadrupole_coupling_size_MHz": 34.8, "highest_NQR_line_MHz": 5.67}, "Rh": {"Vzz_1e21_V_per_m2": 1.24, "asymmetry": 0.12}, "Ge": {"Vzz_1e21_V_per_m2": -1.83, "asymmetry": 0.44, "isotope": "73Ge", "quadrupole_coupling_size_MHz": 8.7, "highest_NQR_line_MHz": 1.43}}}, "ground_state": {"method": "r²SCAN", "program": "dft", "energy_above_hull_meV_per_atom": 0, "magnetic_order": "none"}, "notes_on_the_results": {"notes": ["By Löwdin's projections, Nb's d orbitals hold 4.25 electrons, and dxy + dx²−y² − (dxz + dyz)/2 − dz² is −0.09, with z along the axis of Vzz. These counts move charge from anions to cations, so they compare only between sites with like neighbours, and to about 0.03 electron. A positive imbalance makes Vzz more positive, but uneven p orbitals, which aren't counted, often outweigh it.", "At Rh and Ge, a coarser mesh of k-points may change the gradient by up to a quarter, or by 0.04 × 10²¹ V/m² where it is small."]}, "run_times": {"this_property": ["r²SCAN single point with electric field gradients (12 atoms, 1,008 k-points): 8 s on 16 vCPUs (AMD EPYC).", "r²SCAN single point with electric field gradients (12 atoms, 480 k-points): 28 s on 4 vCPUs (AMD EPYC).", "r²SCAN single point (12 atoms, 480 k-points): 42 s on 4 vCPUs (AMD EPYC).", "Together these used 6.8 vCPU-minutes."]}}